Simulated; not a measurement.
{"formula": "AsSe2", "space_group": "C2", "property": "Bader charges", "method": {"name": "r²SCAN+rVV10, with Bader's analysis of the density", "program": "our DFT code", "known_error": "In our tests on over 100 crystals, our DFT code's and VASP's mean charges of an element differed by 0.01 e in the median, and by about 0.3 e at most, in perchlorates, where our DFT code's match a calculation with all the electrons."}, "notes": ["Sites are numbered by element in the order of the structure's list, and are given only where an element's atoms differ by 0.05 e or more.", "A Bader charge is not an oxidation state: in a salt it's usually smaller, and in an alloy it also counts how the atoms share the space.", "Our own script averages the atoms' charges, and gives any maximum of the density on a bond between two like atoms of a non-metal or metalloid to those atoms.", "The remaining notes are on the crystal's structure and ground state.", "The gap in r²SCAN+rVV10 is typically 20 to 30% too narrow, by our tests."], "values": {"mean_charges_e": {"As": 0.56, "Se": -0.28}, "charges_of_unlike_sites_e": {"Se1": -0.2, "Se2": -0.19, "Se3": -0.37, "Se4": -0.38}, "mean_basin_volumes_Å3": {"As": 21.8, "Se": 28.8}}, "structure": {"cell": {"a": 15.448, "b": 4.166, "c": 11.925, "beta": 124.08}, "sites": [["As", "4c", 0.1323, 0, 0.4404], ["As", "4c", 0.184, 0.9137, 0.059], ["Se", "4c", 0.0332, 0.2793, 0.9319], ["Se", "4c", 0.0916, 0.3678, 0.5662], ["Se", "4c", 0.1681, 0.7929, 0.8516], ["Se", "4c", 0.2039, 0.3793, 0.3513]], "relaxed_in": "r²SCAN+rVV10", "starting_structure": "a calculated one from the Alexandria database"}, "ground_state": {"method": "r²SCAN+rVV10", "program": "our DFT code", "energy_above_hull_meV_per_atom": 15, "magnetic_order": "none"}, "run_times": {"this_property": ["Our DFT code, r²SCAN+rVV10 single point with Bader charges (12 atoms, 120 k-points): 22 s on 16 vCPUs (AMD EPYC)."]}}